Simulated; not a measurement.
{"formula": "CrPt5Sb", "space_group": "P4/mmm", "property": "Bader charges", "method": {"name": "r²SCAN, with Bader's analysis of the density", "program": "our DFT code", "known_error": "In our tests on over 100 crystals, our DFT code's and VASP's mean charges of an element differed by 0.01 e in the median, and by about 0.3 e at most, in perchlorates, where our DFT code's match a calculation with all the electrons."}, "notes": ["A Bader charge is not an oxidation state: in a salt it's usually smaller, and in an alloy it also counts how the atoms share the space.", "Our own script averages the atoms' charges, and gives any maximum of the density on a bond between two like atoms of a non-metal or metalloid to those atoms.", "Electrons between the atoms, as in an electride, count as an atom's unless the density has a maximum there.", "The values leave out spin–orbit coupling.", "The remaining notes are on the crystal's structure and ground state.", "r²SCAN can give a metal moments that are too large, or that the real one lacks, and can choose the wrong order."], "structure": {"cell": {"a": 3.921, "c": 7.638}, "sites": [["Cr", "1a", 0, 0, 0], ["Pt", "1c", 0.5, 0.5, 0], ["Pt", "4i", 0, 0.5, 0.2569], ["Sb", "1d", 0.5, 0.5, 0.5]], "relaxed_in": "r²SCAN", "starting_structure": "a calculated one from the Alexandria database"}, "values": {"mean_charges_e": {"Cr": 1.19, "Pt": -0.43, "Sb": 0.95}, "mean_basin_volumes_Å3": {"Cr": 9.6, "Pt": 18.2, "Sb": 16.9}}, "ground_state": {"method": "r²SCAN", "program": "our DFT code", "energy_above_hull_meV_per_atom": 0, "magnetic_order": "ferromagnetic"}, "run_times": {"this_property": ["Our DFT code, r²SCAN single point with Bader charges (7 atoms, 784 k-points, spin-polarised): 52 s on 4 vCPUs (AMD EPYC)."]}}